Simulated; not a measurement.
{"formula": "Ag2MnAsSe4", "space_group": "I-4", "property": "magnetocrystalline anisotropy and orbital moments", "method": {"name": "r²SCAN with spin–orbit coupling, in the projected form, by second variation, summed by tetrahedra", "program": "dft", "known_error": "On 20 ferromagnetic metals in our tests, given their measured structures and orders, it had the measured easy direction for 16 and the anisotropy constant within a factor of two for 10, but another order can reverse its sign. r²SCAN has no unique form for spins that can tilt. On 60 random magnets with small cells, in the DFT code but with smearing, older PAW data and coarser k-meshes, the spin–orbit part in its multicollinear form, which we trust less, differed from the projected form's by a median of 21%, and had the other sign for 6. In the projected form, second variation came within 10% of self-consistent runs for 56 of the 58 of those that had both."}, "notes": ["The anisotropy field is 2K/M, the magnetic hardness is √(K/μ₀M²), and the bound on the energy product is for a coercivity as large as that field.", "The anisotropy is for 0 K, and includes the dipolar energy. We haven't tested the orbital moments against measurements.", "The remaining notes are on the crystal's structure and ground state.", "r²SCAN+rVV10 can give a metal moments that are too large, or that the real one lacks, and can choose the wrong order."], "caution": "The crystal's structure or ground state is in some doubt; see the notes after the results.", "values": {"anisotropy_constant_MJ_per_m3": 0.16, "anisotropy_energy_meV_per_magnetic_atom": 0.2, "easy_axis": "c", "direction_is_clear_of_the_k_point_error": true, "anisotropy_field_T": 1.8, "magnetic_hardness_parameter": 1.96, "bound_on_the_energy_product_kJ_per_m3": 10, "spin_magnetisation_T": 0.23, "orbital_moments_μB": {"spins along c": {"Mn": 0.02, "Se": 0.01}, "spins along a": {"Mn": 0.016, "Se": 0.01}}}, "structure": {"cell": {"a": 6.029, "c": 11.267}, "sites": [["Ag", "2a", 0, 0, 0], ["Ag", "2c", 0, 0.5, 0.25], ["Mn", "2b", 0, 0, 0.5], ["As", "2d", 0, 0.5, 0.75], ["Se", "8g", 0.2288, 0.2511, 0.6235]], "relaxed_in": "r²SCAN+rVV10", "starting_structure": "a calculated one from the Alexandria database"}, "ground_state": {"method": "r²SCAN+rVV10", "program": "dft", "energy_above_hull_meV_per_atom": 103, "magnetic_order": "ferromagnetic"}, "notes_on_the_results": {"notes": ["Spin–orbit coupling is added to the collinear state by second variation. In r²SCAN the spin moments within atomic spheres are Mn 4.08, Se −0.08 μB.", "The easy axis is c. Spins at right angles to it, along a, cost 0.204 meV per magnetic atom more, so K = 0.159 MJ/m³, to within about 0.035 from the k-points and how they are summed.", "In meV per magnetic atom, the energy along a less that along c is made of +0.176 from spin–orbit coupling in second variation with smearing, +0.027 from removing the smearing and +0.001 from the dipolar fields between the atoms (without a sample's shape). Half the change in each element's spin–orbit energy is Ag −0.029, Mn −0.053, As −0.012, Se +0.253. That splits what two elements cause together equally between them, and would add up to the first part if second order were exact.", "Orbital moments are means over a site's atoms, projected on orthogonalised (Löwdin) atomic orbitals, in second variation, and positive where parallel to the atom's spin.", "The dipolar part is summed over the spin density of the run without spin–orbit coupling. It leaves out each atom's field on itself, taking an atom to be all the points that lie nearest to it. With touching spheres as the atoms, it would be +0.002 meV per magnetic atom, in place of +0.001.", "In its projected form, r²SCAN sees the spin density only along the direction that is being tested, so a tilt of the spins away from that direction has no exchange field.", "The finest k-mesh has 1,728 points. The directions' energies are summed on it by tetrahedra, which have no smearing but converge more slowly with the k-mesh. The density, the spin and orbital moments and the elements' shares have a Gaussian smearing of 0.1 eV. The PAW data and the cutoff, of 528 eV, are the defaults of the DFT code.", "The remaining notes are on the crystal's structure and ground state.", "The Mn ions lie on a symmetry axis and, by a rough count from the net moment, may have their d level partly filled, and no run started from a Jahn–Teller distortion that alternates from ion to ion. So r²SCAN+rVV10 could have missed a gap that needs such a distortion, or an order of the orbitals or charges.", "The ground state's bands, in r²SCAN+rVV10, touch or overlap only slightly, and that functional can close a real gap."]}, "run_times": {"this_property": ["r²SCAN single point (8 atoms, 6×6×6 k-mesh, spin-polarised): 69 s on 4 vCPUs (Intel Xeon).", "NumPy and SciPy, dipolar sum over the spin density: 8 s on 4 vCPUs (Intel Xeon).", "r²SCAN single point with force-theorem magnetic anisotropy, continued from the converged state (8 atoms, 6×6×6 k-mesh, 12×12×12 k-mesh for the non-self-consistent bands, spin-polarised): 9.0 min on 4 vCPUs (Intel Xeon).", "Together these used 41 vCPU-minutes."]}}